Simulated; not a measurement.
{"formula": "Ba3CaGe2", "space_group": "Ibam", "property": "band gap under pressure", "method": {"name": "r²SCAN, from cells of slightly less and more volume with the shape and atoms relaxed, at 0 K", "program": "dft", "known_error": "In our tests of r²SCAN on nine mostly stiff crystals without moments, the gap's dE/d ln V was on average 1.0 eV from the measured one and its dE/dP 7 meV per GPa, though a soft crystal's error per GPa can be many times that."}, "caution": "The crystal's structure or ground state is in some doubt; see the notes after the results.", "structure": {"cell": {"a": 7.748, "b": 16.053, "c": 7.319}, "sites": [["Ba", "4a", 0, 0, 0.25], ["Ba", "8j", 0.2017, 0.3126, 0], ["Ca", "4b", 0.5, 0, 0.25], ["Ge", "8j", 0.2223, 0.6128, 0]], "relaxed_in": "r²SCAN", "starting_structure": "a calculated one from the Alexandria database"}, "values": {"gap_slope_with_pressure_meV_per_GPa": -113, "gap_slope_with_log_volume_eV": 2.3, "least_direct_gap_slope_with_log_volume_eV": 2.3, "hydrostatic_bulk_modulus_GPa": 20.3}, "ground_state": {"method": "r²SCAN", "program": "dft", "energy_above_hull_meV_per_atom": 43, "band_gap_eV": 0.17, "magnetic_order": "none"}, "notes_on_the_results": {"notes": ["With 1% less and more volume (steps of 0.01 in ln V), and the shape and atoms relaxed, the pressure changes by +0.21 and −0.20 GPa, which is a bulk modulus of 20.3 GPa. Each 1% of volume changes a by 0.58%, b by 0.03% and c by 0.39%.", "The r²SCAN gap changes by −23 meV when squeezed and by +23 meV when stretched, so dE/d ln V is 2.30 eV and dE/dP is −113.1 meV per GPa.", "The gap stays direct, so the least direct gap has nearly the same slope.", "The remaining notes are on the crystal's structure and ground state.", "In r²SCAN, a gap as narrow as this crystal's is often half the real one, or less."]}, "run_times": {"this_property": ["r²SCAN relaxation in a fixed cell, 6 runs (12 atoms, 96 k-points): from 9 s (1 step) to 19 s (4 steps) on 16 vCPUs (AMD EPYC), summing to 87 s.", "r²SCAN single point with band energies, 2 runs (12 atoms, 48 k-points, bands at 54 k-points): 12 to 13 s each on 16 vCPUs (AMD EPYC).", "Together these used 30 vCPU-minutes."]}}